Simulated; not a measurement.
{"formula": "AcGaTiO5", "space_group": "C2/c", "property": "band gap", "method": {"name": "HSE06, without phonons or spin–orbit coupling, but for the values that name the coupling", "program": "dft"}, "notes": ["HSE06's band edges were sought on its k-mesh, at points where the ground state's bands lie at or near their edges, and where its own levels pointed to a narrower gap. So a place that symmetry doesn't fix is usually taken from those bands, and is only rough.", "The change that spin–orbit coupling makes to the gap is from HSE06 made self-consistent with it.", "Coordinates of k are in the reciprocal axes of the conventional cell."], "values": {"band_gap_eV": 4.48, "gap_type": "indirect", "valence_top_at": "near k = (0.27, 0, −0.19)", "conduction_bottom_at": "Γ", "least_direct_gap_eV": 4.54, "least_direct_gap_at": "Γ", "band_gap_with_spin_orbit_eV": 4.47, "gap_type_with_spin_orbit": "indirect, but nearly direct", "least_direct_gap_with_spin_orbit_eV": 4.49}, "structure": {"cell": {"a": 6.771, "b": 9.26, "c": 7.251, "beta": 111.33}, "sites": [["Ga", "4e", 0, 0.3129, 0.25], ["Ac", "4e", 0, 0.6678, 0.25], ["Ti", "4a", 0, 0, 0], ["O", "4e", 0, 0.9402, 0.25], ["O", "8f", 0.1, 0.1999, 0.0948], ["O", "8f", 0.1956, 0.4367, 0.4243]], "relaxed_in": "r²SCAN", "starting_structure": "a calculated one from the Alexandria database"}, "ground_state": {"method": "r²SCAN", "program": "dft", "energy_above_hull_meV_per_atom": 31, "band_gap_eV": 3.29, "band_gap_with_spin_orbit_eV": 3.28, "magnetic_order": "none"}, "notes_on_the_results": {"notes": ["At their nearest, the two edges' k-points lie 0.26 Å⁻¹ apart."], "on_the_method": {"known_error": "In our tests on 35 oxides of early transition metals to which it gave over 4 eV, HSE06's gap was always wider than the measured one, mostly an edge of absorption, by 1.0 eV on average."}}, "run_times": {"this_property": ["HSE06 single point with band energies, 2 runs (16 atoms): 22 s (3×3×3 k-mesh, bands at 1 k-point) and 27 s (24 k-points, bands at 3 k-points) on 16 vCPUs (Intel Xeon).", "HSE06+SOC single point with band energies (16 atoms, 3×3×3 k-mesh, bands at 1 k-point): 11 min on 32 vCPUs (Intel Xeon).", "Together these used 5.8 vCPU-hours."]}}